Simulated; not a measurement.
{"series": "CHCHCCHCH* → CHCHCCHC* + H*, on the clean faces of conductors", "what_changes": "the face", "about": "These values are gathered from the members' own records, and the series may have further members that aren't given here. A pair of members is compared in the methods that have both. The methods disagree on it if two put it in opposite orders, each by more than any stated margin, and it's otherwise too close to tell if one is within that margin. Signs are counted likewise. A percentage is null where the mean size is within the margin. Agreement between methods doesn't show that they're right.", "quantities": [{"quantity": "the reaction's energy, in eV", "methods_and_checks": ["Plane-wave PAW DFT. rev-vdW-DF2 made the structures and vibrations, from starts that learned potentials proposed, and r²SCAN+rVV10, optB88-vdW and RPBE are single points on those structures. optB88-vdW is close kin to rev-vdW-DF2, so their agreement shows little, and RPBE has no dispersion, so it binds large fragments too weakly. A star marks what is adsorbed. Each fragment is alone in its cell on a clean face, where a film that grows is crowded and rough. Energies are electronic, with no zero-point energy unless they say so. Against 9 binding energies of H, O and small molecules on Ru, Rh and Ir, derived from measurements, the mean absolute error was 0.33 eV (29% of the mean size) in rev-vdW-DF2, 0.49 (43%) in r²SCAN+rVV10, 0.33 (29%) in optB88-vdW and 0.29 (25%) in RPBE. In rev-vdW-DF2, all of them were too strong. RPBE's error is mostly that of NH₃ and two alkanes, which it binds too weakly or not at all. In rev-vdW-DF2, 7 differences between them of over 0.2 eV (0.61 on average) were 25% off, and 100% had the right sign. So rev-vdW-DF2 missed our pass mark (0.2 eV and 25%, with differences under 50% off and 85% right in sign). Trends between faces are barely tested. No measured case had a halogen, a precursor or a large ligand, or was on Mo or a compound."], "members": [{"member": "C49-TiSi₂(021)", "rev-vdW-DF2": 0.28, "r²SCAN+rVV10": 0.28, "optB88-vdW": 0.29, "RPBE": 0.38}, {"member": "HfSi(210)", "rev-vdW-DF2": 0.15, "r²SCAN+rVV10": 0.18, "optB88-vdW": 0.18, "RPBE": 0.18}, {"member": "Ir(100)", "rev-vdW-DF2": 0.44, "r²SCAN+rVV10": 0.37, "optB88-vdW": 0.48, "RPBE": 0.5}, {"member": "Ni(111)", "rev-vdW-DF2": 0.1, "r²SCAN+rVV10": 0.14, "optB88-vdW": 0.15, "RPBE": 0.17}, {"member": "NiAl(100)", "rev-vdW-DF2": 0.93, "r²SCAN+rVV10": 0.98, "optB88-vdW": 0.89, "RPBE": 1.02}, {"member": "Rh(100)", "rev-vdW-DF2": 0.38, "r²SCAN+rVV10": 0.3, "optB88-vdW": 0.46, "RPBE": 0.43}, {"member": "η₂-CuAl(001)", "rev-vdW-DF2": 1.06, "r²SCAN+rVV10": 1.12, "optB88-vdW": 1.03, "RPBE": 1.19}], "agreement": {"margin": 0.05, "all methods but RPBE": {"on_each_member's_sign": {"agree": 7, "disagree": 0}, "on_each_pair's_order": {"agree": 18, "disagree": 0, "too_close_to_tell": 3}}, "all methods": {"on_each_member's_sign": {"agree": 7, "disagree": 0}, "on_each_pair's_order": {"agree": 18, "disagree": 0, "too_close_to_tell": 3}}, "r²SCAN+rVV10 against rev-vdW-DF2": {"on_each_member's_sign": {"agree": 7, "disagree": 0}, "on_each_pair's_order": {"agree": 19, "disagree": 0, "too_close_to_tell": 2}, "mean_difference": 0.00429, "mean_absolute_difference_as_percent_of_the_mean_size": 9.9, "mean_absolute_difference_in_changes_between_members_as_percent_of_their_mean_size": 15.2}, "optB88-vdW against rev-vdW-DF2": {"on_each_member's_sign": {"agree": 7, "disagree": 0}, "on_each_pair's_order": {"agree": 19, "disagree": 0, "too_close_to_tell": 2}, "mean_difference": 0.02, "mean_absolute_difference_as_percent_of_the_mean_size": 8.4, "mean_absolute_difference_in_changes_between_members_as_percent_of_their_mean_size": 12.0}, "RPBE against rev-vdW-DF2": {"on_each_member's_sign": {"agree": 7, "disagree": 0}, "on_each_pair's_order": {"agree": 19, "disagree": 0, "too_close_to_tell": 2}, "mean_difference": 0.0757, "mean_absolute_difference_as_percent_of_the_mean_size": 15.9, "mean_absolute_difference_in_changes_between_members_as_percent_of_their_mean_size": 9.3}}}, {"quantity": "the barrier, as the rise from the reactants to the highest of them, the top and the products, in eV", "methods_and_checks": ["Plane-wave PAW DFT. rev-vdW-DF2 made the structures and vibrations, from starts that learned potentials proposed, and r²SCAN+rVV10, optB88-vdW and RPBE are single points on those structures. optB88-vdW is close kin to rev-vdW-DF2, so their agreement shows little, and RPBE has no dispersion, so it binds large fragments too weakly. A star marks what is adsorbed. Each fragment is alone in its cell on a clean face, where a film that grows is crowded and rough. Energies are electronic, with no zero-point energy unless they say so. Against 15 barriers of small molecules on Ru, Rh, Ir and NiAl, derived from measurements (three are those of functionals that match molecular beams, one of them RPBE), the mean absolute error was 0.41 eV (46% of the mean size) in rev-vdW-DF2, 0.50 (55%) in r²SCAN+rVV10, 0.35 (39%) in optB88-vdW and 0.16 (18%) in RPBE. On average rev-vdW-DF2 put the 7 from the gas 0.56 eV (77%) too low, the 5 splittings on the surface 0.29 eV (31%) too low and the 3 recombinations 0.28 eV (22%) too high. In rev-vdW-DF2, 29 differences between them of over 0.2 eV (0.87 on average) were 58% off, and 86% had the right sign. So rev-vdW-DF2 missed our pass mark (0.2 eV and 25%, with differences under 50% off and 85% right in sign). RPBE met it. Trends between faces are barely tested. No measured case had a halogen, a precursor or a large ligand, or was on Mo or a silicide."], "members": [{"member": "C49-TiSi₂(021)", "rev-vdW-DF2": 0.7, "r²SCAN+rVV10": 0.76, "optB88-vdW": 0.76, "RPBE": 0.81}, {"member": "HfSi(210)", "rev-vdW-DF2": 0.97, "r²SCAN+rVV10": 1.02, "optB88-vdW": 1.04, "RPBE": 1.05}, {"member": "Ir(100)", "rev-vdW-DF2": 1.2, "r²SCAN+rVV10": 1.21, "optB88-vdW": 1.25, "RPBE": 1.24}, {"member": "Ni(111)", "rev-vdW-DF2": 0.72, "r²SCAN+rVV10": 0.75, "optB88-vdW": 0.77, "RPBE": 0.8}, {"member": "NiAl(100)", "rev-vdW-DF2": 2.07, "r²SCAN+rVV10": 2.15, "optB88-vdW": 2.13, "RPBE": 2.26}, {"member": "Rh(100)", "rev-vdW-DF2": 0.99, "r²SCAN+rVV10": 0.96, "optB88-vdW": 1.07, "RPBE": 1.03}, {"member": "η₂-CuAl(001)", "rev-vdW-DF2": 1.91, "r²SCAN+rVV10": 2.04, "optB88-vdW": 1.91, "RPBE": 2.05}], "agreement": {"margin": 0.05, "all methods but RPBE": {"on_each_member's_sign": {"agree": 7, "disagree": 0}, "on_each_pair's_order": {"agree": 19, "disagree": 0, "too_close_to_tell": 2}}, "all methods": {"on_each_member's_sign": {"agree": 7, "disagree": 0}, "on_each_pair's_order": {"agree": 19, "disagree": 0, "too_close_to_tell": 2}}, "r²SCAN+rVV10 against rev-vdW-DF2": {"on_each_member's_sign": {"agree": 7, "disagree": 0}, "on_each_pair's_order": {"agree": 19, "disagree": 0, "too_close_to_tell": 2}, "mean_difference": 0.0471, "mean_absolute_difference_as_percent_of_the_mean_size": 4.6, "mean_absolute_difference_in_changes_between_members_as_percent_of_their_mean_size": 9.7}, "optB88-vdW against rev-vdW-DF2": {"on_each_member's_sign": {"agree": 7, "disagree": 0}, "on_each_pair's_order": {"agree": 19, "disagree": 0, "too_close_to_tell": 2}, "mean_difference": 0.0529, "mean_absolute_difference_as_percent_of_the_mean_size": 4.3, "mean_absolute_difference_in_changes_between_members_as_percent_of_their_mean_size": 4.3}, "RPBE against rev-vdW-DF2": {"on_each_member's_sign": {"agree": 7, "disagree": 0}, "on_each_pair's_order": {"agree": 19, "disagree": 0, "too_close_to_tell": 2}, "mean_difference": 0.0971, "mean_absolute_difference_as_percent_of_the_mean_size": 7.9, "mean_absolute_difference_in_changes_between_members_as_percent_of_their_mean_size": 10.1}}}]}